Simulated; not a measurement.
{"formula": "Nb6MnRh", "space_group": "Pm-3", "property": "surface energy and work function", "of": {"face": "(2 1 1)", "termination": "2 Nb, with Nb2MnRh at 0.53 Å beneath it as cut"}, "method": {"name": "r²SCAN on a slab", "program": "dft", "known_error": "In our r²SCAN tests on four faces of Fe and Ni, work functions were 0.25 to 1.0 eV too low, and Fe's mean surface energy matched measurement; other magnets' are untested."}, "notes": ["The slab was started in the crystal's magnetic order, and no other was tried at the face.", "The surface stress is rough: in our test on one face of a metal, it went from 0.8 to 1.9 N/m with the mesh and the thickness.", "The moments are sizes, for each element's outermost atoms, however deep those lie. Each is within a sphere whose radius is about 0.4 of its atom's shortest bond, so a change in that bond at the face changes the value by that alone.", "The cut breaks 30.8 Nb–Nb (2.57 to 3.16 Å), 12.3 Nb–Mn (2.88 Å) and 12.3 Nb–Rh (2.88 Å) bonds per nm², for the two new faces together.", "The slab is bare and stoichiometric. A learned potential (PET-OMat) chose its cut and starting positions, from which r²SCAN relaxed it. A reconstruction may have been missed, and no other thickness was tried.", "The remaining notes are on the crystal's structure and ground state.", "r²SCAN can give a metal moments that are too large, or that the real one lacks, and can choose the wrong order."], "values": {"surface_energy_J_per_m2": 2.52, "work_function_eV": 3.93, "tensile_surface_stress_averaged_over_directions_N_per_m": 2.2, "outer_atoms_move_out_from_slab_middle_A": {"Nb": -0.25}, "moment_within_spheres_of_topmost_atoms_μB": {"Mn": 3.95}, "their_moment_within_spheres_in_the_crystal_μB": {"Mn": 3.31}}, "structure": {"cell": {"a": 5.153}, "sites": [["Nb", "6f", 0.2506, 0, 0.5], ["Mn", "1a", 0, 0, 0], ["Rh", "1b", 0.5, 0.5, 0.5]], "relaxed_in": "r²SCAN", "starting_structure": "a calculated one, made by putting other elements into a structure from the Materials Project or the Crystallography Open Database and relaxing it with the learned potential PET-OMat", "slab": {"atoms": 80, "thickness_A": 10.5, "surface_cell": {"a": 7.29, "b": 17.85, "gamma": 90.0}}}, "ground_state": {"method": "r²SCAN", "program": "dft", "energy_above_hull_meV_per_atom": 4, "magnetic_order": "antiferromagnetic"}, "run_times": {"this_property": ["The learned potential PET-OMat, first guess at the structure, which DFT may not use (16 atoms): 10 s on 4 vCPUs (AMD EPYC).", "The learned potential PET-OMat, screening and relaxations of candidate slabs, 4 runs (at most 96 atoms): from 41 s (1 face) to 3.9 min (7 faces) on 16 vCPUs, summing to 6.4 min.", "r²SCAN relaxation in a fixed cell, 5 runs (spin-polarised, cell with vacuum): from 7.1 min (48 atoms, 20 k-points, 8 steps) to 31 min (48 atoms, 20 k-points, 20 steps) on 16 vCPUs (Intel Xeon), summing to 73 min.", "r²SCAN single point, 9 runs (spin-polarised): from 96 s (16 atoms, 832 k-points) to 21 min (64 atoms, 32 k-points, cell with vacuum) on 16 vCPUs (Intel Xeon), summing to 81 min.", "Together these used 43 vCPU-hours.", "These runs were for 5 cuts of its faces together."]}}